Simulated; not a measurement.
{"formula": "PdPt5Zn2", "space_group": "Pbam", "property": "Bader charges", "method": {"name": "r²SCAN, with Bader's analysis of the density", "program": "our DFT code", "known_error": "In our tests on over 100 crystals, our DFT code's and VASP's mean charges of an element differed by 0.01 e in the median, and by about 0.3 e at most, in perchlorates, where our DFT code's match a calculation with all the electrons."}, "notes": ["A Bader charge is not an oxidation state: in a salt it's usually smaller, and in an alloy it also counts how the atoms share the space.", "Our own script averages the atoms' charges, and gives any maximum of the density on a bond between two like atoms of a non-metal or metalloid to those atoms.", "Electrons between the atoms, as in an electride, count as an atom's unless the density has a maximum there.", "The values leave out spin–orbit coupling."], "values": {"mean_charges_e": {"Pd": -0.04, "Pt": -0.3, "Zn": 0.78}, "mean_basin_volumes_Å3": {"Pd": 14.6, "Pt": 16.7, "Zn": 9.9}}, "structure": {"cell": {"a": 5.497, "b": 10.985, "c": 3.905}, "sites": [["Pd", "2a", 0, 0, 0], ["Pt", "2c", 0, 0.5, 0], ["Pt", "4g", 0.0079, 0.2514, 0], ["Pt", "4h", 0.2474, 0.626, 0.5], ["Zn", "4h", 0.2446, 0.8767, 0.5]], "relaxed_in": "r²SCAN", "starting_structure": "a calculated one from the Alexandria database"}, "ground_state": {"method": "r²SCAN", "program": "our DFT code", "energy_above_hull_meV_per_atom": 12, "magnetic_order": "none"}, "run_times": {"this_property": ["Our DFT code, r²SCAN single point with Bader charges (16 atoms, 378 k-points): 15 s on 16 vCPUs (AMD EPYC)."]}}